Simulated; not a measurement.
{"formula": "HfMnGe", "space_group": "P-62m", "property": "surface energy and work function", "of": {"face": "(1 0 -1 0)", "termination": "Hf, with Ge at 0.46 Å beneath it as cut"}, "method": {"name": "r²SCAN on a slab", "program": "dft", "known_error": "In our r²SCAN tests on four faces of Fe and Ni, work functions were 0.25 to 1.0 eV too low, and Fe's mean surface energy matched measurement; other magnets' are untested."}, "notes": ["The slab was started in the crystal's magnetic order, and no other was tried at the face.", "The surface stress is rough: in our test on one face of a metal, it went from 0.8 to 1.9 N/m with the mesh and the thickness.", "The moments are sizes, for each element's outermost atoms, however deep those lie. Each is within a sphere whose radius is about 0.4 of its atom's shortest bond, so a change in that bond at the face changes the value by that alone.", "The cut breaks 15.7 Hf–Ge (2.78 Å), 15.7 Hf–Hf (3.53 Å), 15.7 Hf–Mn (2.97 Å) and 7.8 Mn–Ge (2.59 Å) bonds per nm², for the two new faces together.", "The slab is bare and stoichiometric. A learned potential (PET-OMat) chose its cut and starting positions, from which r²SCAN relaxed it. A reconstruction may have been missed, and no other thickness was tried.", "The values leave out spin–orbit coupling.", "The remaining notes are on the crystal's structure and ground state.", "r²SCAN can give a metal moments that are too large, or that the real one lacks, and can choose the wrong order.", "r²SCAN's large moments on Mn made several metals' volumes over 5% too large in our tests."], "structure": {"cell": {"a": 6.756, "c": 3.771}, "sites": [["Hf", "3f", 0.4122, 0, 0], ["Mn", "3g", 0.7521, 0, 0.5], ["Ge", "1a", 0, 0, 0], ["Ge", "2d", "1/3", "2/3", 0.5]], "relaxed_in": "r²SCAN", "starting_structure": "a calculated one from the Materials Project", "slab": {"atoms": 18, "thickness_A": 11.7, "surface_cell": {"a": 3.77, "b": 6.76, "gamma": 90.0}}}, "values": {"surface_energy_J_per_m2": 2.29, "work_function_eV": 3.71, "tensile_surface_stress_averaged_over_directions_N_per_m": 0.4, "outer_atoms_move_out_from_slab_middle_A": {"Hf": -0.2}, "moment_within_spheres_of_topmost_atoms_μB": {"Hf": 0.06, "Mn": 3.88}, "their_moment_within_spheres_in_the_crystal_μB": {"Hf": 0.31, "Mn": 3.35}}, "ground_state": {"method": "r²SCAN", "program": "dft", "energy_above_hull_meV_per_atom": 0, "magnetic_order": "ferromagnetic"}, "run_times": {"this_property": ["The learned potential PET-OMat, first guess at the structure, which DFT may not use (9 atoms): 10 s on 4 vCPUs (Intel Xeon).", "The learned potential PET-OMat, screening and relaxations of candidate slabs, 3 runs (at most 96 atoms): from 25 s (1 face) to 2.3 min (11 faces) on 16 vCPUs (AMD EPYC), summing to 3.6 min.", "r²SCAN relaxation in a fixed cell (45 atoms, 25 k-points, spin-polarised, cell with vacuum, 7 steps): 13 s on one H100 GPU.", "r²SCAN relaxation in a fixed cell (27 atoms, 36 k-points, spin-polarised, cell with vacuum, 5 steps): 2.4 min on 4 vCPUs (AMD EPYC 9R45).", "r²SCAN single point (45 atoms, 49 k-points, spin-polarised, cell with vacuum): 3.3 min on 16 vCPUs (AMD EPYC).", "r²SCAN single point, 3 runs (spin-polarised): from 37 s (9 atoms, 1,152 k-points) to 4.1 min (9 atoms, 1,274 k-points) on 4 vCPUs, summing to 7.5 min.", "r²SCAN relaxation in a fixed cell (18 atoms, 60 k-points, spin-polarised, cell with vacuum, 5 steps): 84 s on 16 vCPUs (AMD EPYC).", "r²SCAN single point, 2 runs (spin-polarised): 68 s (9 atoms, 1,440 k-points) and 71 s (18 atoms, 120 k-points, cell with vacuum) on 16 vCPUs (AMD EPYC).", "Together these used 3.5 vCPU-hours and 13 s of an H100.", "These runs were for 3 cuts of its faces together."]}}